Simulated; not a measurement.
{"formula": "SrFeNiP2", "space_group": "I-4m2", "property": "magnetic ground state among collinear orders", "method": {"name": "r²SCAN", "program": "dft", "known_error": "On metals of V to Ni other than oxides and halides in our tests, it told rightly whether a magnet has a net moment or is an antiferromagnet in 82 of 96, made strong magnets' net moments 14% too large on average, and gave moments to 13 of 22 that have no magnetic order. Its competing phases and elements may have used any of our builds. Put on one zero, their energies agreed within 0.13 meV per atom in nine of ten, but about one magnetic run in fifty ended in another state."}, "notes": ["The moments are spins alone, and a site's is that within a sphere whose radius is about 0.4 of its atom's shortest bond.", "Plain r²SCAN's moments in the antiferromagnetic metals that we tested were about right where the measured ones are large, but 1 to 2 μB too high where those are about 2 μB or less. Plain r²SCAN also gives moments, small or large, to many metals that have no magnetic order."], "caution": "Some of these results are doubtful; see the notes after them.", "structure": {"cell": {"a": 3.858, "c": 11.53}, "sites": [["Sr", "2a", 0, 0, 0], ["Fe", "2c", 0, 0.5, 0.25], ["Ni", "2d", 0, 0.5, 0.75], ["P", "4e", 0, 0, 0.3496]], "relaxed_in": "r²SCAN", "starting_structure": "a calculated one from the Alexandria database"}, "values": {"magnetic_order": "antiferromagnetic", "kind_of_order_is_decided_in_this_method": true, "net_moment_μB_per_formula_unit": 0.0, "site_moments_μB": {"Fe": [2.26, -2.26]}, "list_of_orders": [{"order": "the ground state's order (spins opposed in all of the Fe–Fe pairs at 3.84 Å and half at 6.34 Å)", "energy_meV_per_magnetic_atom": -204}, {"order": "spins opposed in half of the Fe–Fe pairs at 3.84 Å and half at 6.34 Å", "energy_meV_per_magnetic_atom": -6.2}, {"order": "parallel spins (1.7 μB on Fe)", "energy_meV_per_magnetic_atom": 0}, {"order": "spins opposed in none of the Fe–Fe pairs at 3.84 Å and all at 6.34 Å (1.6 μB on Fe)", "energy_meV_per_magnetic_atom": 19.6}]}, "ground_state": {"method": "r²SCAN", "program": "dft", "energy_above_hull_meV_per_atom": 0}, "notes_on_the_results": {"notes": ["By their coarse meshes of k-points, the list's energies can be several meV off.", "Spins are opposed in all of the Fe–Fe pairs at 3.86 Å and in none at 5.46 Å. The spins form alternating (110) layers, 2.7 Å apart.", "This is the lowest state found from ten collinear starts. The list's distances and energies, per Fe, are from rougher runs with fewer k-points, on the structure relaxed from parallel spins. With the two compared states relaxed and with the full k-points, this state lies 215 meV per Fe below parallel spins. The list leaves out the state without moments, which lies at +288."]}}